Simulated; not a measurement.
{"formula": "Sc2Nb4Zn3C3", "space_group": "C2/c", "property": "orbital make-up of the electronic states", "method": {"name": "r²SCAN, with Löwdin's projections of the states", "program": "our DFT code", "known_error": "In our tests on 61 crystals, our DFT code and VASP agreed within 0.05 eV on a centre and 1 point on a share nine times in ten, but another choice of orbitals often changes a share by 10 to 60% of itself, and typically moves a centre by 0.1 eV, or by 0.3 for an early metal's d and 0.7 for a metal's p."}, "notes": ["Our DFT code projects the states on free atoms' orbitals, made orthogonal by Löwdin's method, and our own script averages over energy, so counts and shares are approximate.", "A shell's centre is the mean energy of the middle 80% of its filled states, over all its element's atoms, and its marks are the means around their 10% and 90% points. Its count includes its share of the bonds, so a formally empty shell has one too.", "In our tests against measurement (in arXiv:1505.05245 and arXiv:2007.11150), r²SCAN put the d states of Zn and Cd 1.6 to 3.2 eV too high.", "Energies are from the Fermi level, and states are counted down to −17 eV. A shell may have gaps between its marks, so its centre is a mean and needn't be a level. Weight in a distant band can pull a mark far out, and the centre too.", "Densities of states are of both spins, and are converged to about 5%, except beside narrow peaks and in dips. Those at the Fermi level are averaged over about 0.1 eV, so beside a steep edge they take in its tail.", "The rest of the states lies in shells that aren't named, such as most elements' outer s, or in no orbital, as between the atoms. Most metals' empty p shells aren't projected on, so their neighbours' counts and shares take in part of that weight.", "The d shell of Sc is wide enough to take in part of the neighbours' states, so its weight in the filled states and at the Fermi level can be too high."], "structure": {"cell": {"a": 9.523, "b": 5.501, "c": 14.227, "beta": 103.26}, "sites": [["Sc", "8f", 0.0441, 0.0801, 0.896], ["Nb", "8f", 0.1103, 0.4082, 0.0819], ["Nb", "8f", 0.2264, 0.4195, 0.4181], ["Zn", "4e", 0, 0.4363, 0.25], ["Zn", "8f", 0.2389, 0.1531, 0.2515], ["C", "4c", 0.25, 0.25, 0], ["C", "8f", 0.0845, 0.2534, 0.5]], "relaxed_in": "r²SCAN", "starting_structure": "a calculated one from the Open Quantum Materials Database"}, "values": {"filled_shells": {"Sc 3d": {"electrons_per_atom": 1.8, "centre_eV": -2.17, "lower_mark_eV": -6.7, "upper_mark_eV": -0.3}, "Nb 4d": {"electrons_per_atom": 4.3, "centre_eV": -2.81, "lower_mark_eV": null, "upper_mark_eV": -0.6}, "Zn 3d": {"electrons_per_atom": 9.9, "centre_eV": -7.02, "lower_mark_eV": -7.4, "upper_mark_eV": -6.7}, "C 2p": {"electrons_per_atom": 3.2, "centre_eV": -3.91, "lower_mark_eV": -5.2, "upper_mark_eV": -2.4}}, "states_at_the_fermi_level_per_eV_per_atom": 0.47, "mean_states_per_eV_per_atom_in_ranges_from_the_fermi_level": {"−1.5 to 0 eV": 0.58, "−0.3 to 0 eV": 0.44, "0 to 0.3 eV": 0.46, "0 to 1.5 eV": 0.43}, "shares_at_the_fermi_level_percent": {"Nb 4d": 52, "Sc 3d": 22, "C 2p": 7, "Zn 3d": 1, "the rest": 17}, "states_at_the_fermi_level_per_eV_per_atom_of_its_element": {"Sc 3d": 0.63, "Nb 4d": 0.73, "Zn 3d": 0.017, "C 2p": 0.13}}, "ground_state": {"method": "r²SCAN", "program": "our DFT code", "energy_above_hull_meV_per_atom": 28, "magnetic_order": "none"}, "notes_on_the_results": {"notes": ["Part of Nb 4d lies far down, among the s bands, which pull its lower mark down to −7.3 eV, so that isn't given as a value.", "Within 1.5 eV of the Fermi level the density of states, per eV and atom and averaged over about 0.1 eV, is highest (0.73) at the lower end of that range. Within 1.5 eV of the Fermi level it is lowest (0.34) at +0.40 eV."]}, "run_times": {"this_property": ["Our DFT code, r²SCAN single point with density of states (24 atoms, 8×8×8 k-mesh, 14×14×14 k-mesh for the density of states): 9.8 min on 16 vCPUs (Intel Xeon)."]}}